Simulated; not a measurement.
{"formula": "ZnBeS2", "space_group": "P3m1", "property": "refractive index and optical absorption", "method": {"name": "r²SCAN by independent particles, moved to HSE06's gap, without excitons, local fields, phonons or spin–orbit coupling", "program": "dft", "known_error": "In our tests on 54 crystals with direct gaps over 1.2 eV, it missed the refractive index measured below the gap by 3% on average, while Abbe numbers were about a quarter too high, and absorption near the edge was often only half the measured."}, "notes": ["The remaining notes are on the crystal's structure and ground state.", "The gap in r²SCAN is typically 20 to 30% too narrow, by our tests."], "caution": "The crystal's structure or ground state is in some doubt; see the notes after the results.", "structure": {"cell": {"a": 3.62, "c": 5.992}, "sites": [["Zn", "1a", 0, 0, 0], ["Be", "1b", "1/3", "2/3", 0.4965], ["S", "1a", 0, 0, 0.3864], ["S", "1b", "1/3", "2/3", 0.8468]], "relaxed_in": "r²SCAN", "starting_structure": "a calculated one from the Alexandria database"}, "values": {"refractive_index_at_long_wavelengths": 2.25, "electronic_permittivity": 5.07, "refractive_index_at_589_nm": 2.32, "refractive_index_at_589_nm_by_polarisation": {"across c": 2.3, "along c": 2.36}, "birefringence_at_long_wavelengths": 0.053, "birefringence_at_589_nm": 0.06, "abbe_number": 27, "onset_of_direct_absorption_at_1_per_μm_eV": 4.5, "onset_above_band_gap_eV": 0.28, "onset_of_direct_absorption_at_10_per_μm_eV": 5.52, "direct_absorption_at_589_nm_per_μm": 0, "efficiency_of_an_ideal_solar_cell_0.5_μm_thick_by_direct_absorption_percent": 0.0}, "ground_state": {"method": "r²SCAN", "program": "dft", "energy_above_hull_meV_per_atom": 56, "magnetic_order": "none"}, "notes_on_the_results": {"notes": ["Every transition is moved up by 0.64 eV, which makes the least direct gap 4.45 eV, as in HSE06. The band gap in HSE06 is 4.22 eV, and without phonons nothing is absorbed between the two.", "The transition across r²SCAN's least direct gap, at Γ, is allowed: its Kane energy 2|p|²/m is 6.35 eV, as a mean over polarisations (9.5 across c and 0.00 along c). That is summed over the 2 transitions within about 0.03 eV of the lowest.", "Some polarisation reaches 1 per μm at 4.47 eV, and at 4.94 eV all of them do, a spread of 0.46 eV. By axis, it is first reached at 4.47 eV across c and 4.94 eV along c.", "Up to 11 eV, the mean ε₂, smoothed by 0.1 eV, has a peak of 14 at 7.4 eV.", "The onsets share the error of HSE06's gap. In our tests on crystals other than halides to which it gave 4 to 6 eV, HSE06 missed 14 measured band gaps by 0.4 eV on average, nearly always too narrow, and 28 edges of absorption by as much, either way.", "The remaining notes are on the crystal's structure and ground state.", "Another structure of this formula, one from the Materials Project in space group R3m, lies 5 meV per atom below the crystal."]}, "run_times": {"this_property": ["HSE06 single point with band energies (4 atoms, 100 k-points, bands at 4 k-points): 10 s on 16 vCPUs (AMD EPYC).", "r²SCAN single point with independent-particle optics (4 atoms, 288 k-points, 28 bands, k·p interpolation between the k-points): 13 s on 4 vCPUs (AMD EPYC).", "r²SCAN single point with independent-particle optics (4 atoms, 288 k-points, 1 k-point for the optics, 9 empty bands): 6 s on 4 vCPUs (AMD EPYC).", "Together these used 3.9 vCPU-minutes."]}}